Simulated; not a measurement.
{"material": "amorphous Al₅₆Ti₂₉Sc₁₅ oxide", "nominal_atomic_percent": {"Al": 21.17, "O": 62.19, "Sc": 5.67, "Ti": 10.96}, "how_its_cells_were_made": "The learned potential PET-MAD-S 1.6 cooled 6 melts of about 100 atoms (starting temperature 3200 to 4000 K) at 70 to 87 K/ps, with its pressure corrected to DFT's, to 45% of their starting temperature, and then to 300 K in a few ps. VASP, in r²SCAN+rVV10 without spin, then relaxed each glass's atoms and volume at 0 K. Springs kept the hot anions from pairing. So fast a quench leaves more disorder than a real glass has, and the composition may really crystallise or unmix.", "cell": "Number 1 of 6. One cell's values scatter about the glass's.", "atoms_in_the_cell": {"Al": 22, "O": 64, "Sc": 6, "Ti": 11}, "structure": {"method": "A learned potential's quench, last relaxed in r²SCAN+rVV10 by our DFT code.", "cubic_cell_side_angstrom": 10.597, "positions_angstrom": {"Al": [[4.5, 6.23, 6.31], [0.68, 0.3, 5.74], [7.3, 5.4, 5.42], [2.55, 6.86, 1.8], [5.55, 10.32, 7.74], [0.86, 1.61, 9.77], [8.38, 1.19, 9.59], [0.41, 8.53, 3.4], [2.68, 3.55, 1.18], [6.56, 8.48, 5.41], [7.18, 0.62, 1.67], [5.02, 8.99, 2.89], [2.77, 8.71, 7.03], [8.06, 7.42, 2.99], [0.15, 7.92, 8.53], [9.83, 5.04, 7.27], [8.07, 4.2, 3.04], [0.32, 3.59, 4.62], [8.96, 1.64, 6.77], [3.73, 1.11, 2.11], [9.31, 7.65, 5.82], [6.66, 2.14, 4.53]], "O": [[0.99, 9.32, 1.71], [6.96, 9.38, 6.95], [9.73, 3.38, 3.19], [5.27, 1.63, 1.44], [8.21, 5.82, 3.73], [7.95, 3.8, 1.3], [0.25, 7.64, 5.07], [1.94, 7.35, 0.18], [4.67, 6.28, 8.08], [4.68, 0.9, 8.94], [2.99, 2.59, 2.62], [6.25, 9.63, 9.27], [3.01, 7.21, 6.11], [2.88, 2.22, 5.77], [7.54, 6.68, 1.25], [7.66, 1.66, 8.06], [4.13, 7.53, 2.14], [6.31, 3.93, 9.65], [1.28, 2.73, 0.51], [0.23, 1.89, 4.98], [8.7, 10.09, 9.74], [7.09, 1.46, 0.11], [2.56, 4.85, 9.3], [7.12, 3.83, 4.49], [9.45, 8.38, 7.44], [5.71, 4.67, 2.08], [4.21, 8.91, 10.3], [8.02, 1.29, 5.33], [4.2, 3.62, 0.24], [0.04, 10.12, 4.23], [6.3, 7.69, 3.04], [4.97, 0.88, 6.58], [3.26, 0.45, 0.54], [6.59, 4.48, 6.85], [0.57, 10.53, 10.24], [3.68, 10.27, 3.06], [2.26, 5.21, 1.32], [10.31, 5.2, 0.37], [8.65, 4.95, 8.76], [4.0, 4.9, 5.25], [5.06, 6.38, 10.48], [4.43, 8.89, 7.65], [8.7, 6.09, 6.32], [8.98, 0.21, 1.74], [1.7, 8.68, 8.43], [7.42, 1.67, 3.01], [9.14, 3.38, 6.98], [8.15, 8.33, 4.69], [1.82, 4.26, 3.99], [0.33, 6.15, 8.41], [0.37, 4.83, 5.89], [9.75, 2.22, 9.88], [7.19, 7.37, 9.09], [10.2, 0.49, 7.1], [9.85, 7.94, 10.09], [4.93, 2.05, 4.23], [6.06, 6.78, 5.66], [6.04, 9.86, 1.58], [5.33, 9.43, 4.64], [2.29, 10.11, 6.03], [4.3, 3.53, 7.89], [2.05, 1.74, 8.5], [1.64, 7.22, 3.19], [9.51, 8.21, 2.36]], "Sc": [[1.68, 6.16, 4.95], [3.94, 0.32, 4.98], [9.35, 1.07, 3.72], [8.65, 6.25, 10.28], [2.2, 9.4, 10.52], [9.96, 3.38, 0.98]], "Ti": [[4.41, 4.73, 9.26], [5.25, 7.79, 9.19], [5.04, 0.07, 10.54], [7.96, 8.93, 8.53], [6.07, 3.25, 0.77], [5.72, 6.43, 1.66], [3.44, 3.37, 4.47], [9.97, 9.48, 0.84], [3.59, 1.93, 7.61], [7.47, 3.69, 8.1], [1.3, 5.77, 10.13]]}}, "density": {"method": "The volume that VASP's r²SCAN+rVV10 gave after the learned potential's quench.", "known_error": "It was 4% from the measured density (root mean square) in 45 oxide glasses and dense films.", "g_per_cm3": 3.37}, "thermal_conductivity": {"method": "Calculated by the harmonic theory of Allen and Feldman, in r²SCAN+rVV10 without spin, by our plane-wave PAW DFT code. That relaxed the cell's atoms again at its volume, to 0.003 eV/Å, and found its force constants by perturbation theory, at 500 eV and Γ. They were interpolated to 4×4×4 wavevectors, with the long-ranged forces of the Born charges. A mode's diffusivity sums its couplings to the others by the heat flux, and we gave that sum's delta function a Gaussian's standard deviation of 1.3 meV, which is four spacings of the lower half of the modes. The modes have Bose–Einstein statistics, and the structure is frozen at every temperature. Anharmonicity, the long free paths of sound waves, any electrons' heat and a film's interfaces are left out.", "known_error": "It usually reads low, and it failed its check on films. For about 55 bulk oxide glasses at room temperature, it gave a median 0.8 of the measured value, and 0.65 to 1.1 for eight in ten. About a quarter of those were measured as diffusivities, which we multiplied by our own heat capacities. For 19 oxide and nitride films the median was 0.8 too, but that range was 0.5 to 1.6, and it predicted the changes between one laboratory's films no better than assuming none. In–Zn and In–Ga–Zn oxides read 0.45 to 0.75, and no oxide of Hf or Zr could be checked. Other temperatures are nearly unchecked, and the cold values can be much lower still, as Si₃N₄'s was at 100 K.", "at_300_k_w_per_m_k": 1.33, "along_x_y_and_z_at_300_k_w_per_m_k": [1.33, 1.36, 1.29], "by_temperature_w_per_m_k": {"100 K": 0.554, "150 K": 0.844, "200 K": 1.06, "250 K": 1.21, "300 K": 1.33, "400 K": 1.47, "500 K": 1.55, "600 K": 1.6}}, "dielectric_response": {"method": "Perturbation theory in r²SCAN+rVV10 by our DFT code, on a shifted 2×2×2 mesh, with the ions' part from the harmonic modes at Γ. One soft mode can dominate that part in a cell.", "known_error": "These weren't themselves checked against measurements. In 356 oxide cells both constants were a median 2% above those of a method in VASP, whose static constant erred by about 25% against measured oxides. That one was 1.6 to 1.8 times too high for five of nine films with much La or Zr, and only 0.4 to 0.6 of the four highest measured constants, those of Nb₂O₅, SrTa₂O₆, LaLuO₃ and a bismuth borate.", "electronic_dielectric_constant": 3.69, "static_dielectric_constant": 12.8, "mean_born_charges_e": {"Al": 2.89, "O": -2.11, "Sc": 3.66, "Ti": 4.5}}, "run_times": ["r²SCAN+rVV10 relaxation, perturbation theory with a field and Allen–Feldman sums in our DFT code (103 atoms): 453 s on 16 vCPUs (AMD EPYC)."]}